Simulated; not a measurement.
{"formula": "SrVO2(SeO3)F", "space_group": "Pbca", "property": "point defect", "of": {"defect": "Sr vacancy"}, "method": {"name": "r²SCAN supercell at one k-point, searched from several starting structures in PBEsol, corrected for its size, and set against HSE06's band edges", "program": "VASP 6.6.1, with our DFT code for the band edges and the permittivity, and pydefect 0.10.1 for the correction", "known_error": "This sort of defect wasn't checked systematically, but donors' levels deeper than 0.1 eV were 0.4 eV from measured ones on average, and anion vacancies' 0.6 eV, and localised holes were up to 0.8 eV too deep; formation energies were 0.5 eV off for Schottky and Frenkel pairs, nearly all in halides, and a like calculation of neutral oxygen vacancies was 0.8 eV off."}, "notes": ["Charges from +4 to −2 were calculated, in a supercell of 144 atoms whose images lie 12.7 Å apart. There, at one mean-value k-point, away from Γ, VASP relaxed 57 defect structures with PBEsol, and then, with r²SCAN, the best at each charge that the defect held. A relaxation stops, often at its first step in the second functional, once it is predicted to gain under 4 meV more in the first or 8 meV in the second, and that gain is counted. One that runs out of steps may have up to 50 meV left. The size correction (after Kumagai and Oba) uses a static permittivity of 7.0 to 12.9 by axis.", "At a charge of 0 or above, the vacancy's holes can bond the anions around it in many ways. So further starting structures brought those anions together, or moved one towards the empty site. The most promising new structures, if any, were also relaxed in r²SCAN, and count where it finds them clearly lower. A still lower one isn't ruled out.", "The remaining notes are on the crystal's structure and ground state.", "In our tests on thirteen oxides of pentavalent V, the gap in r²SCAN was from 13% narrower than the measured one to 30% wider, and more often wider."], "caution": "Some of these results are doubtful; see the notes after them.", "structure": {"cell": {"a": 8.033, "b": 12.888, "c": 9.806}, "sites": [["Sr", "8c", 0.136, 0.1792, 0.2341], ["V", "8c", 0.0862, 0.5962, 0.9511], ["Se", "8c", 0.1707, 0.5915, 0.5542], ["O", "8c", 0.0484, 0.0158, 0.373], ["O", "8c", 0.1284, 0.6122, 0.391], ["O", "8c", 0.1363, 0.1545, 0.5692], ["O", "8c", 0.1859, 0.6684, 0.8428], ["O", "8c", 0.2288, 0.0387, 0.0575], ["F", "8c", 0.0982, 0.7011, 0.1061]], "relaxed_in": "r²SCAN", "starting_structure": "a measured one from the Crystallography Open Database"}, "values": {"host_band_gap_eV": 4.49, "stable_charges": null, "transition_levels": [{"charges": "+4/+3", "above_valence_band_eV": null, "below_conduction_band_eV": null}, {"charges": "+3/+2", "above_valence_band_eV": null, "below_conduction_band_eV": null}, {"charges": "+2/+1", "above_valence_band_eV": null, "below_conduction_band_eV": null}, {"charges": "+1/0", "above_valence_band_eV": null, "below_conduction_band_eV": null}, {"charges": "0/-1", "above_valence_band_eV": 1.62, "below_conduction_band_eV": 2.86}, {"charges": "-1/-2", "above_valence_band_eV": 1.78, "below_conduction_band_eV": 2.7, "kind": "hole localised at the defect"}], "formation_energy_with_fermi_level_at_valence_band_top_eV": {"+4": null, "+3": null, "+2": null, "+1": 2.61, "0": 3.53, "-1": 5.15, "-2": 6.93}, "formation_energy_with_fermi_level_in_mid_gap_eV": 2.45, "growth_for_these_energies": {"favours_the_defect": "most", "chemical_potentials_from_elements_at_0_K_eV": {"Sr": -7.51}, "in_equilibrium_with": ["O₂ gas at 1000 K and 1 bar", "solid SrF₂ from the Materials Project", "solid V₂O₃(SeO₃)₂ from the Materials Project"]}, "opposite_growth": {"chemical_potentials_from_elements_at_0_K_eV": {"Sr": -6.62}, "in_equilibrium_with": ["elemental Se", "solid SrF₂ from the Materials Project", "solid SrSeO₃ from the Materials Project", "solid Sr₂V₂O₇ from the Materials Project"], "adds_to_formation_energy_eV": 0.89}, "unpaired_electrons": {"+4": 0, "+1": 1, "0": 0, "-1": 1, "-2": 0}, "capture_of_a_carrier": {"charge_before": -1, "captures": "electron", "zero_phonon_line_eV": 2.7, "relaxation_energy_eV": 0.94, "mean_phonon_energy_meV": 65, "huang_rhys_factor": 14.6, "classical_barrier_to_nonradiative_capture_eV": 0.82, "emission_peak_if_radiative_eV": 1.76, "emission_width_at_300_K_eV": 0.63}}, "ground_state": {"method": "r²SCAN", "program": "our DFT code", "energy_above_hull_meV_per_atom": 0, "magnetic_order": "none"}, "notes_on_the_results": {"notes": ["Aligned by the mean electrostatic potential, HSE06's valence-band top lies 0.66 eV below r²SCAN's, and its conduction-band bottom 0.56 eV above r²SCAN's, whose gap is 3.27 eV with the supercell's settings. Unless it is said below, a deep level stays put while those edges move, so its depth changes by that edge's shift.", "The level (+3/+2) isn't settled: at a charge of +3, its electron might trap itself in so polar a crystal, and no distortion that would trap it was calculated. The charge of +1 may not be stable at all, since the state at a charge of +2 may lie lower. At the level (−1/−2) the hole is localised on and around one O (one with 1 Se and 1 Sr neighbours). Its energy is taken from the orbital that it empties, in the distorted cell with that orbital filled, since r²SCAN would spread it out, and moves with the valence-band top from r²SCAN to HSE06.", "At a charge of −2, its 2 nearest F (at first 2.46 to 2.49 Å away) move about 0.15 Å outwards, and its 6 nearest O (at first 2.59 to 2.68 Å away) move about 0.1 Å outwards. At a charge of 0, one O atom nearby moves 1.1 Å, and then has 1 Se at 1.61 Å, while 2 other O atoms move 0.6 to 0.8 Å. At a charge of +1, with one unpaired electron and 76% of the atoms' spin on two O, one O atom nearby moves 1.3 Å, and then has 1 O at 1.28 Å. At a charge of +4, one O atom nearby moves 2.9 Å, into the empty site, and then has 2 O at 1.39 to 1.43 Å, while one other O atom moves 2.7 Å, and 4 atoms have between them formed 3 O–O bonds of 1.39 to 1.43 Å. At a charge of −1 the defect has the localised hole. 45% of its orbital is on one O, with 20% on one Se and 17% in all on two more O nearby. The first O's bond to Se, of 1.64 Å, lengthens by 0.02 Å, and its bond to Sr, of 2.49 Å, lengthens by 0.16 Å.", "At a charge of −1 the defect can capture an electron from the conduction-band bottom, which frees 2.70 eV. The atoms then move, by 3.5 amu^½ Å in mass-weighted distance, and give 0.94 eV to phonons, so the emission peaks at 1.76 eV. Of that relaxation, 0.28 eV is the correction for the cell's size, mostly for the ions' polarisation beyond it. The motion and its forces are only those within the cell. By the forces that set off that motion, the phonons' mean energy is 65 meV, and so the Huang–Rhys factor is 15. That makes the band 0.58 eV wide at half its height in the cold, and 0.63 eV at 300 K. The two states' parabolas cross 0.82 eV up, which is the classical barrier to capture without light. Any error in HSE06's gap passes into these energies. Stiff modes rule the phonons' mean energy, so the Huang–Rhys factor is a lower bound. The electron is taken from its band's edge, though by this method it first traps itself in this crystal, by 0.97 eV, which would lower the zero-phonon line by as much. In our tests in GaN, this method's emission peaks were 0.15 to 0.9 eV too low.", "Where this defect's charge is +4 or +1, an atom has left its site, or a carrier lies some way off, so the defect has no clear centre. The size correction's point charge is then put at whichever of several places, among the defect's parts, makes the correction largest. One point charge describes so extended a defect only roughly, so those energies and their levels are less sure.", "These further numbers aren't settled. States at a charge of +3 and +2 aren't counted, since this method can't put a further, loosely held hole on the same footing as the trapped first one. With the Fermi level at (+4/+1), the uncounted state at a charge of +3 lies 0.67 eV below the two that cross there. At (+1/0) an uncounted state lies about as low as the counted ones. That leaves the list of stable charges and the levels (+4/+1) and (+1/0) unsettled.", "There is only a bound on the energy at a charge of +3 and +2, so the levels on either side aren't settled. By this method a hole also traps itself in the perfect crystal, by 0.69 eV, so no more than the rest of its depth binds it to the defect.", "These numbers aren't settled, and are only for information. The charges that came out stable are +4, +1, 0, −1 and −2.", "F₂ and O₂ are taken as no richer than at 1000 K and 1 bar, and all else is at 0 K. With the Fermi level less than 1.02 eV below the conduction-band bottom its energy is below zero, so it would form until it had pushed the Fermi level back.", "The size correction reaches 1.9 eV, so the energy at a charge of +4 is less sure. The charge −1 is stable by only 0.08 eV, which is within this method's error, so it may not be stable at all. Only the nearest neighbours are listed, so longer bonds may be left out. In such a compound of V, HSE06's gap may be too wide as well as too narrow, and the levels' depths err with it. The edges' error also passes into the formation energies of charged states, and of those with a shallow or localised carrier.", "At one or more charges, the potentials at the distant atoms, on which the correction for the supercell's size is aligned, disagree among themselves. So that correction is unusually uncertain there, and the values that it's likeliest to spoil aren't given."]}, "run_times": {"this_property": ["Our DFT code, r²SCAN single point (72 atoms, 12 k-points): 19 s on 16 vCPUs (AMD EPYC).", "Our DFT code, HSE06 single point with band energies (72 atoms, 4 k-points, bands at 1 k-point): 4.0 min on 32 vCPUs (AMD EPYC).", "Our DFT code, r²SCAN single point with band energies (72 atoms, 24 k-points, bands at 4 k-points): 27 s on 16 vCPUs (AMD EPYC).", "Our DFT code, r²SCAN DFPT Γ-point phonons, permittivity and Born charges with their ground state (72 atoms, 12 k-points, further k-points of its own for the field's response): 7.2 min on 16 vCPUs (AMD EPYC).", "pydefect, finite-size charge corrections, 54 runs: 2 to 10 s each on 4 vCPUs, summing to 3.0 min.", "Its runs, timed or not, include those on the perfect crystal, and any on an element, but not those behind its hull of competing phases."]}}